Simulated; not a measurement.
{"material": "amorphous Hf₄₄Y₃₆Ta₂₀ oxide", "family": "amorphous high-κ oxides", "design": {"base": "Hf", "second": "Y", "second_percent": 36, "third": "Ta", "third_percent": 20, "fourth": null, "fourth_percent": 0, "nitrogen": 0}, "nominal_atomic_percent": {"Hf": 15.07, "O": 65.75, "Ta": 6.85, "Y": 12.33}, "method": "One cell of this glass, which learned potentials quenched from the melt and DFT then relaxed. One cell's values scatter about the glass's. Springs kept the hot anions from pairing. So fast a quench leaves more disorder than a real glass has, and the composition may really crystallise or unmix. VASP then calculated the cells in r²SCAN+rVV10 at one k-point, without spin. A cell counts as relaxed if no force is over 0.15 eV/Å. A learned potential proposes how the ions follow a strain or a field, and directions in which it slides are pinned. That can leave one cell's modulus a fifth too high. The moduli are Voigt's averages, an upper bound. Neighbours are counted within 1.32 times the cation's usual distance to its three nearest anions, and their means are over the cations. The mean bond length averages each kind of bond's median. The formation energy is from the elements' crystals and molecules, whose runs had their own cutoff and k-meshes, with no correction. The electrons' responses are plain r²SCAN's. The spectrum is of independent electrons on a finer mesh, with the empty bands raised by HSE06's shift. Tauc's line is fitted where α is 30,000 to 200,000 per cm, and no gap is given where it ends well below the cells' lowest transitions. The index is at 633 nm, from ε∞ in a finite field, with that spectrum's dispersion.", "check_against_measurements": {"summary": "Against measurements on dense films and bulk glasses of oxides and oxynitrides, this method's mean error, and its root-mean-square error in a change, were: density 1% low and 5% (45 cases); Young's modulus 18% low and 21% (29 cases); index 1% high and 3% (34 cases); dielectric constant κ 3% low and 37% (76 cases); Tauc gap 13% low and 23% (31 cases, and 1 with no value). Over amorphous materials of all sorts, they were 1% high and 2% for 50 bond lengths, and 1% high and 13% for 53 coordination numbers. No formation energy or thermal conductivity was compared.", "properties": {"density": {"bar": "met", "least_change_taken_as_resolved": "12%"}, "Young's modulus": {"bar": "missed, with an error in a change of 21% (23% among films), against a bar of 11% and 64% for predicting no change", "least_change_taken_as_resolved": "26%"}, "refractive index": {"bar": "missed, with an error in a change of 4.1% among films, against a bar of 3.5% and 19% for predicting no change", "least_change_taken_as_resolved": "7%"}, "dielectric constant κ": {"bar": "missed, with an error in a change of 37% (45% among films), against a bar of 15% and 90% for predicting no change", "least_change_taken_as_resolved": "57%"}, "Tauc gap": {"bar": "missed, with an error in a change of 23%, against a bar of 9% and 39% for predicting no change", "least_change_taken_as_resolved": "26%"}, "mean bond length": {"bar": "missed, with an error in a change of 2.7% among films, against a bar of 2% and 22% for predicting no change", "least_change_taken_as_resolved": "4%"}, "mean coordination number": {"bar": "missed, with an error in a change of 13% (15% among films), against a bar of 10% and 69% for predicting no change", "least_change_taken_as_resolved": "17%"}}}, "atoms_in_the_cell": {"Hf": 15, "O": 67, "Ta": 7, "Y": 13}, "density_g_per_cm3": 7.606, "youngs_modulus_gpa": 110.926, "mean_coordination": 6.457, "mean_bond_length_angstrom": 2.164, "formation_energy_ev_per_atom": -3.64, "static_dielectric_constant": 19.238, "refractive_index": 2.052, "tauc_gap_ev": 5.27, "bulk_modulus_gpa": 113.597, "shear_modulus_gpa": 41.475, "electronic_dielectric_constant": 4.08, "hse06_gap_between_levels_at_gamma_ev": 5.016, "failures": [], "structure_from_the_learned_potential": {"cubic_cell_side_angstrom": 11.063, "positions_angstrom": {"Hf": [[4.65, 9.311, 4.162], [10.525, 8.998, 2.096], [9.731, 0.462, 7.07], [8.02, 6.452, 10.562], [2.66, 0.278, 2.791], [10.292, 0.294, 4.03], [0.187, 1.975, 1.482], [1.584, 9.201, 5.184], [8.994, 7.551, 7.672], [6.159, 6.311, 5.415], [7.808, 9.226, 5.098], [0.672, 3.176, 4.444], [1.922, 4.2, 9.349], [0.555, 7.711, 10.202], [8.358, 3.296, 1.695]], "O": [[1.003, 1.348, 3.549], [7.179, 10.304, 0.855], [8.807, 9.569, 7.05], [1.004, 8.064, 1.148], [2.576, 5.832, 2.143], [4.378, 1.633, 6.551], [8.377, 5.507, 8.45], [1.193, 9.641, 9.563], [2.531, 5.486, 7.896], [0.78, 9.945, 3.346], [6.607, 9.594, 3.418], [7.196, 7.768, 6.632], [6.016, 5.991, 10.118], [5.162, 2.28, 0.066], [8.579, 11.038, 9.269], [4.649, 7.623, 5.346], [4.333, 10.346, 2.204], [7.949, 8.054, 9.345], [1.288, 5.76, 10.617], [1.51, 7.205, 5.467], [1.006, 3.693, 2.523], [8.741, 4.783, 3.074], [10.542, 4.703, 5.007], [7.622, 7.399, 1.215], [10.426, 1.189, 10.803], [3.077, 10.57, 4.706], [7.974, 1.616, 0.639], [9.888, 9.308, 0.171], [7.674, 4.418, 0.116], [0.144, 4.204, 8.427], [10.374, 1.888, 5.522], [4.722, 8.508, 8.37], [2.606, 2.41, 8.746], [10.888, 7.317, 8.339], [5.733, 5.404, 7.18], [2.369, 9.37, 7.056], [6.541, 2.826, 5.992], [5.449, 0.898, 4.249], [7.895, 5.005, 5.694], [10.927, 1.284, 8.328], [10.345, 7.03, 2.965], [3.572, 10.959, 9.43], [4.964, 5.035, 4.46], [1.689, 0.541, 1.073], [1.497, 2.928, 0.009], [2.811, 8.386, 3.549], [8.613, 2.76, 7.545], [2.34, 3.992, 5.063], [9.835, 7.018, 5.911], [5.091, 8.496, 0.217], [9.349, 9.465, 3.836], [11.021, 10.477, 5.824], [6.23, 3.448, 8.911], [3.85, 4.547, 10.241], [5.19, 4.534, 1.535], [7.675, 7.226, 4.218], [7.022, 2.611, 3.034], [10.13, 3.617, 0.691], [9.96, 6.586, 10.975], [9.764, 2.294, 3.05], [3.616, 2.087, 2.753], [10.026, 0.037, 1.96], [5.058, 7.708, 2.709], [2.733, 7.704, 9.909], [5.98, 9.949, 5.921], [6.284, 0.543, 7.966], [8.193, 0.487, 5.378]], "Ta": [[5.698, 4.192, 10.89], [9.28, 6.159, 4.264], [6.034, 0.873, 6.05], [6.31, 8.651, 1.571], [7.289, 4.185, 7.517], [8.894, 10.991, 0.021], [2.991, 9.305, 8.78]], "Y": [[1.458, 0.832, 9.848], [3.106, 6.268, 4.264], [4.363, 6.355, 8.737], [0.603, 5.794, 6.844], [8.425, 2.96, 4.812], [0.221, 5.528, 1.407], [3.24, 7.79, 1.319], [5.945, 1.028, 1.928], [4.383, 2.985, 4.725], [4.644, 1.776, 8.86], [6.661, 9.507, 8.257], [3.085, 3.792, 1.392], [9.823, 2.938, 9.428]]}}, "structure_relaxed_by_dft": {"cubic_cell_side_angstrom": 11.045, "positions_angstrom": {"Hf": [[4.65, 9.326, 4.172], [10.509, 8.985, 2.091], [9.695, 0.485, 7.075], [8.01, 6.435, 10.533], [2.635, 0.25, 2.787], [10.271, 0.296, 4.025], [0.184, 1.966, 1.48], [1.564, 9.193, 5.183], [8.993, 7.563, 7.661], [6.152, 6.311, 5.403], [7.801, 9.219, 5.086], [0.686, 3.168, 4.441], [1.917, 4.194, 9.337], [0.559, 7.687, 10.19], [8.331, 3.294, 1.698]], "O": [[0.996, 1.347, 3.53], [7.171, 10.273, 0.843], [8.8, 9.56, 7.039], [1.002, 8.048, 1.15], [2.57, 5.817, 2.151], [4.389, 1.665, 6.545], [8.372, 5.499, 8.432], [1.184, 9.617, 9.558], [2.526, 5.474, 7.878], [0.782, 9.936, 3.336], [6.603, 9.586, 3.412], [7.195, 7.755, 6.625], [6.007, 5.986, 10.102], [5.156, 2.267, 0.061], [8.589, 0.005, 9.235], [4.653, 7.628, 5.344], [4.323, 10.317, 2.202], [7.944, 8.049, 9.333], [1.298, 5.741, 10.613], [1.497, 7.199, 5.462], [1.001, 3.68, 2.517], [8.701, 4.774, 3.071], [10.526, 4.69, 4.973], [7.595, 7.364, 1.211], [10.408, 1.186, 10.78], [3.062, 10.563, 4.706], [7.958, 1.61, 0.652], [9.866, 9.288, 0.167], [7.674, 4.403, 0.097], [0.132, 4.201, 8.425], [10.362, 1.891, 5.507], [4.702, 8.481, 8.345], [2.599, 2.403, 8.732], [10.881, 7.307, 8.324], [5.731, 5.398, 7.171], [2.357, 9.358, 7.046], [6.545, 2.834, 5.975], [5.431, 0.85, 4.248], [7.893, 5.013, 5.68], [10.916, 1.293, 8.314], [10.32, 7.026, 2.951], [3.568, 10.943, 9.416], [4.958, 5.034, 4.456], [1.675, 0.527, 1.064], [1.49, 2.919, 0.005], [2.809, 8.391, 3.552], [8.606, 2.735, 7.52], [2.354, 3.988, 5.042], [9.817, 7.001, 5.901], [5.071, 8.481, 0.205], [9.341, 9.449, 3.829], [10.997, 10.463, 5.809], [6.233, 3.437, 8.898], [3.847, 4.532, 10.214], [5.201, 4.507, 1.541], [7.657, 7.233, 4.203], [6.99, 2.602, 3.05], [10.104, 3.603, 0.692], [9.948, 6.564, 10.956], [9.735, 2.29, 3.039], [3.616, 2.064, 2.735], [9.999, 0.041, 1.951], [5.047, 7.694, 2.718], [2.726, 7.682, 9.896], [5.981, 9.929, 5.923], [6.271, 0.529, 7.958], [8.173, 0.495, 5.373]], "Ta": [[5.695, 4.178, 10.862], [9.256, 6.154, 4.257], [6.043, 0.876, 6.049], [6.291, 8.628, 1.571], [7.281, 4.178, 7.491], [8.881, 10.977, 0.02], [2.981, 9.286, 8.772]], "Y": [[1.454, 0.831, 9.824], [3.105, 6.272, 4.266], [4.351, 6.342, 8.724], [0.597, 5.775, 6.832], [8.432, 2.968, 4.799], [0.218, 5.514, 1.417], [3.228, 7.783, 1.328], [5.918, 1.021, 1.935], [4.403, 2.974, 4.697], [4.637, 1.772, 8.849], [6.626, 9.466, 8.238], [3.084, 3.785, 1.395], [9.791, 2.94, 9.428]]}}, "run_times": ["melt and quench on the learned potential PET-MAD-S 1.6 (with VASP's single points, to correct its pressure), 6 runs (96 to 102 atoms): 8,021 to 13,708 s each on 4 vCPUs (AMD EPYC).", "r²SCAN+rVV10 relaxation in VASP, 6 runs (96 to 102 atoms): 534 to 3,832 s each on 16 vCPUs (AMD EPYC).", "r²SCAN response to a field in VASP, 4 runs (96 to 102 atoms): 1,324 to 2,519 s each on 16 vCPUs (AMD EPYC, Intel Xeon).", "r²SCAN+rVV10 force constants in VASP, 4 runs (96 to 102 atoms): 577 to 818 s each on 16 vCPUs (AMD EPYC).", "r²SCAN+rVV10 elastic constants in VASP, 6 runs (96 to 102 atoms): 973 to 1,851 s each on 16 vCPUs (AMD EPYC).", "HSE06 levels in VASP, 4 runs (96 to 102 atoms): 271 to 591 s each on 16 vCPUs (AMD EPYC, Intel Xeon).", "r²SCAN optical spectrum in VASP, 4 runs (96 to 102 atoms): 630 to 1,066 s each on 16 vCPUs (AMD EPYC)."]}